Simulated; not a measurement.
{"formula": "TaNi2B2", "space_group": "Cmc2_1", "property": "optical response and colour of a metal", "method": {"name": "r²SCAN", "program": "dft", "known_error": "In our tests on 21 metals, its reflectance near 633 nm missed the measured one by 4 percentage points in the median, but by 19 to 28 in copper, TiN and AuAl₂, and in an earlier test by 38 in VN."}, "notes": ["The spectrum is that of independent particles, without local fields or spin–orbit coupling. The free electrons' damping isn't calculated, but taken as 0.1 eV. The transitions between bands are smeared by 0.1 eV, and their lifetimes, which would smooth peaks and dips, are left out.", "A reflectance is a flat surface's at normal incidence, and the colour is that of its mirror reflection in daylight. They and ε are means over polarisations. The film is free-standing and has that mean ε, and the sunlight is AM1.5G. The sphere is far smaller than the wavelength, and a value for a range is a mean over photon energy.", "The lowest plasmon is taken as the first energy at which ε₁ rises through zero with an ε₂ under 2, or under 5 if that zero is sharp. The strongest peak of energy loss can lie far higher. Over 8 eV ε₁ often grazes zero, so the plasmon can be many eV wide, and another zero could have counted. Its energy hasn't been tested against measurement."], "caution": "The crystal's structure or ground state is in some doubt; see the notes after the results.", "values": {"unscreened_plasma_energy_of_free_electrons_eV": 3.48, "least_unscreened_plasma_energy_over_polarisations_eV": 2.68, "polarisation_of_plasmon_and_onset": "along c", "lowest_plasmon_eV": 22.13, "interband_onset_eV": null, "reflectance_percent": {"450 nm": 48, "550 nm": 52, "633 nm": 56, "650 nm": 57}, "permittivity_at_633_nm": {"ε1": -1.1, "ε2": 22}, "interband_ε2": {"0.5 eV": 48, "0.75 eV": 57, "1 eV": 39, "1.25 eV": 35, "1.5 eV": 29, "2 eV": 21, "3 eV": 15, "5 eV": 9.5}, "plasmonic_quality_−ε1/ε2_at_633_nm": 0.05, "colour_CIELAB": {"L*": 77, "a*": 2, "b*": 4, "C*": 5}, "sunlight_absorbed_by_an_opaque_piece_percent": 43, "daylight_through_a_10_nm_film_percent": 24, "width_of_hyperbolic_range_eV": 0.0, "absorption_of_a_small_sphere_in_water_um2_per_um3": {"400 to 700 nm": 14, "700 to 1350 nm": 4.4}, "mean_interband_ε2_from_800_to_2500_nm": 42}, "structure": {"cell": {"a": 3.228, "b": 9.584, "c": 6.242}, "sites": [["Ta", "4a", 0, 0.0851, 0], ["Ni", "4a", 0, 0.189, 0.3928], ["Ni", "4a", 0, 0.382, 0.1518], ["B", "4a", 0, 0.2614, 0.6988], ["B", "4a", 0, 0.4341, 0.8095]], "relaxed_in": "r²SCAN", "starting_structure": "a calculated one from the Alexandria database"}, "ground_state": {"method": "r²SCAN", "program": "dft", "energy_above_hull_meV_per_atom": 35, "magnetic_order": "none"}, "notes_on_the_results": {"notes": ["The free electrons' plasma energy is 3.48 eV (2.7 along a, 3.0 along b and 4.5 along c). The plasmon is given for light polarised along c, where the crystal conducts best. That polarisation's ε₁ first rises through zero at 0.83 eV, but with an ε₂ of 33 that is too damped to count as a plasmon. The lowest zero that is sharp, or has little loss, is the plasmon at 22.13 eV.", "Up to 8 eV, the mean ε₂ of the transitions between bands has a local peak of 57 at 0.7 eV. For light polarised along c, the ε₂ of the transitions between bands is already over 1 at 0.3 eV, the lowest energy that is looked at, so no onset is given. A clear window, in which it stays under 1 just above the plasmon, is looked for only where the plasmon lies under 5 eV.", "At 633 nm, by axis, ε is −1.7 + 22i along a, 0.24 + 27i along b and −1.7 + 16i along c. Depending on the polarisation, it reflects 57% along a, 58% along b and 52% along c, a contrast of 6 points.", "The absorption of a small sphere of it in water has no strong, clear peak between 0.5 and 5 eV, but rises to 46 μm² per μm³ by 5 eV. The sphere's plasmon needs ε₁ near −3.5 and a small ε₂.", "From 2.05 eV to 3.36 eV, ε₁ is negative for one polarisation and positive for another, and that is the widest of several such stretches. But to count as hyperbolic it has to be larger in size than ε₂ in both, and no such range is 0.05 eV wide. Within that stretch it comes nearest at 2.38 eV, where ε is 0.86 + 18i along a, −3.0 + 18i along b and 2.3 + 13i along c.", "The remaining notes are on the crystal's structure and ground state.", "Another structure of this formula, one from Alexandria in space group I4/mmm, lies 15 meV per atom below the crystal."]}, "run_times": {"this_property": ["r²SCAN single point with independent-particle optics (10 atoms, 600 k-points, 300-point k-mesh for the optics, 120 bands, k·p interpolation between the k-points): 98 s on 4 vCPUs (AMD EPYC)."]}}